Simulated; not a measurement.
{"formula": "ZnCoF4", "space_group": "P2_1/c", "property": "lattice thermal conductivity", "of": {"temperature_K": 300}, "method": {"name": "the phonons' Boltzmann equation with three-phonon, four-phonon and isotope scattering but none by spins, and wave-like tunnelling between branches, on forces from r²SCAN+U", "program": "The DFT code, phono3py 4.13 and FourPhonon 1.3, with our own scripts for the force constants", "known_error": "In our test of r²SCAN near 300 K on 44 crystals that are bonded in three dimensions, it lay typically 13% above single crystals' measured values and 50% above polycrystals', and one in ten was off by a factor of 2. None of those was a metal or a magnet, or held hydrogen."}, "notes": ["The crystal is taken as perfectly ordered, and any mixing of its elements on one kind of site, as in a solid solution, would usually lower the conductivity, and greatly if their masses differ widely.", "The conductivity is a mean over directions, for the perfect lattice as it is at 0 K, whether or not that survives to this temperature.", "The force constants were fitted to the forces in 58 randomly displaced supercells, with Born charges found by perturbation theory with PBEsol+U, on the crystal as relaxed in that, with a U of 3.32 eV on Co.", "The forces are those of the antiferromagnetic state that was calculated, at 0 K. Heat that the spins carry is left out, and so is their scattering of phonons. That scattering would lower the lattice's part, above all where the spins are disordered. In our test at 300 K, MnF₂, MnO and MnTe, and NiO and Fe₂O₃ with a U, came out at 0.7 to 1.4 times their measured conductivities, but Cr₂O₃ at 3.4 times.", "The strongest bonds set the cubic forces' share, which says little of a loosely held atom.", "The carriers' medians are weighted by the heat that each mode carries, and that of the free path needn't be the product of the other two. These medians follow whichever modes still carry the heat, so more scattering can raise them.", "Branches are counted from the lowest at each wavevector.", "The phonons' mesh has 729 wavevectors, and a listed mode's share of the heat is that of all its equivalent wavevectors together. The modes nearest Γ also stand for the longer waves that the mesh misses, so their shares, and those of the lowest frequencies, depend on the mesh.", "Tunnelling between branches is in the conductivity, and is left out of the shares of the heat and of the medians.", "An element's sites are numbered in the order in which the structure lists them.", "The heat capacity and the diffusivity too are the vibrations' alone.", "Wavevectors q are in the reciprocal axes of the conventional cell.", "The remaining notes are on the crystal's structure and ground state.", "In our tests on five chlorides and bromides, the gap in r²SCAN with a U was up to 1.5 eV too narrow. We have tested no fluoride, whose gap may be several eV too narrow.", "r²SCAN+U can choose the wrong magnetic order, or give one to a crystal that really has none."], "values": {"conductivity_W_per_m_K": 7.7, "conductivity_by_axis_W_per_m_K": {"a": 7.5, "b": 6.7, "c": 7.9}, "principal_conductivities_W_per_m_K": [6.7, 6.9, 9.4], "isotopically_pure_conductivity_W_per_m_K": 7.8, "conductivity_in_100_nm_grains_W_per_m_K": 6.1, "conductivity_by_axis_within_one_100_nm_grain_W_per_m_K": {"a": 6.0, "b": 5.3, "c": 6.3}, "frequency_below_which_heat_is_carried_in_100_nm_grains_cm-1": {"50%": 94, "90%": 224}, "percent_of_heat_by_the_lowest_three_branches_in_100_nm_grains": 52, "lattice_thermal_diffusivity_mm2_per_s": 2.5, "isochoric_heat_capacity_MJ_per_m3_K": 3.07, "heat_carriers": {"median_free_path_nm": 17, "median_speed_km_per_s": 2.8, "median_lifetime_ps": 4.8, "percent_of_heat_capacity_that_carries_half_the_heat": 2.4}, "frequency_below_which_heat_is_carried_cm-1": {"50%": 83, "90%": 201}, "percent_of_heat_by_frequency_cm-1": {"0 to 50": 28, "50 to 100": 35, "100 to 150": 18, "150 to 200": 9, "200 to 250": 4, "250 to 300": 2, "over 300": 4}, "percent_of_heat_by_branch": {"1": 29, "2": 21, "3": 10, "4": 8, "5": 3, "6": 5, "7 to 36": 24}, "modes_that_carry_the_most_heat": [{"branch": 3, "at": "q = (0, 0, 1/9)", "equivalent_wavevectors": 2, "frequency_cm-1": 44, "speed_km_per_s": 6.3, "lifetime_ps": 19, "percent_of_heat": 1.5}, {"branch": 1, "at": "q = (1/9, 0, 0)", "equivalent_wavevectors": 2, "frequency_cm-1": 19, "speed_km_per_s": 2.7, "lifetime_ps": 100, "percent_of_heat": 1.4}, {"branch": 1, "at": "q = (0, 0, 1/9)", "equivalent_wavevectors": 2, "frequency_cm-1": 20, "speed_km_per_s": 2.8, "lifetime_ps": 91, "percent_of_heat": 1.3}, {"branch": 1, "at": "q = (1/9, 1/9, 0)", "equivalent_wavevectors": 4, "frequency_cm-1": 25, "speed_km_per_s": 2.9, "lifetime_ps": 41, "percent_of_heat": 1.3}, {"branch": 1, "at": "q = (0, 1/9, 1/9)", "equivalent_wavevectors": 4, "frequency_cm-1": 25, "speed_km_per_s": 2.9, "lifetime_ps": 38, "percent_of_heat": 1.2}, {"branch": 3, "at": "q = (1/9, 0, 0)", "equivalent_wavevectors": 2, "frequency_cm-1": 44, "speed_km_per_s": 6.3, "lifetime_ps": 15, "percent_of_heat": 1.1}, {"branch": 1, "at": "q = (0, 1/9, 0)", "equivalent_wavevectors": 2, "frequency_cm-1": 22, "speed_km_per_s": 2.8, "lifetime_ps": 56, "percent_of_heat": 1.1}, {"branch": 2, "at": "q = (0, 1/9, 1/9)", "equivalent_wavevectors": 4, "frequency_cm-1": 37, "speed_km_per_s": 3.5, "lifetime_ps": 22, "percent_of_heat": 1.1}], "heat_capacity_weighted_anharmonic_linewidth_percent_of_frequency": 2.8, "cubic_forces_at_classical_thermal_displacements_percent_of_harmonic": 22, "four_phonon_percent_of_heat_carrying_phonons_scattering": 12, "tunnelling_percent_of_conductivity": 8}, "structure": {"cell": {"a": 5.661, "b": 4.698, "c": 5.655, "beta": 112.05}, "sites": [["Zn", "2a", 0, 0, 0], ["Co", "2d", 0.5, 0, 0.5], ["F", "4e", 0.1506, 0.197, 0.345], ["F", "4e", 0.3464, 0.6944, 0.6485]], "relaxed_in": "r²SCAN+U (U = 2.3 eV on Co)", "starting_structure": "a calculated one from the Alexandria database"}, "ground_state": {"method": "r²SCAN+U", "program": "dft", "energy_above_hull_meV_per_atom": 0, "magnetic_order": "antiferromagnetic"}, "notes_on_the_results": {"notes": ["The direction of the lowest principal value lies along b.", "The conductivity would be 14% higher without four-phonon scattering, and unchanged in the relaxation-time approximation.", "Our own correction for the longest sound waves, which phono3py's mesh samples poorly, gives 8% of the conductivity.", "The grains' walls are taken to scatter every phonon. The conductivity in grains includes 0.64 W/(m K) of tunnelling, which was calculated again with the walls' scattering added to the modes' widths. The values by axis within one grain include tunnelling.", "Tunnelling isn't calculated again for the mean values without four-phonon scattering and with one isotope of each element, but is held at 0.64 W/(m K).", "By the fitted force constants, the lowest optical mode at Γ is 56 cm⁻¹, with 100% of its kinetic energy on F (53% on F1 and 47% on F2); and the lowest mode of the waves that double the cell, at q = (1/2, 1/2, 1/2), is 66 cm⁻¹, with 46% of its kinetic energy on Zn, 33% on Co and 21% on F (11% on F2 and 10% on F1). A mode can be low because its atoms are heavy, so these shares needn't show which atom is held most loosely.", "A separate calculation of its harmonic spectrum, by frozen waves, found no imaginary mode at its own wavevectors."]}, "run_times": {"this_property": ["Drawing of randomly displaced supercells: 3 s on 4 vCPUs (AMD EPYC).", "r²SCAN+U single point, 62 runs (spin-polarised): from 36 s (96 atoms, 4 k-points) to 3.1 min (120 atoms, 6 k-points) on 16 vCPUs (AMD EPYC), summing to 1.7 h.", "PBEsol+U single point, 4 runs (24 atoms, spin-polarised): from 10 s (24 k-points, light settings) to 21 s (36 k-points) on 4 vCPUs (AMD EPYC), summing to 61 s.", "PBEsol+U single point (24 atoms, 144 k-points, spin-polarised): 14 s on 16 vCPUs (AMD EPYC).", "PBEsol+U search for the lowest filling of the orbitals, 2 runs (24 atoms, 8 k-points, spin-polarised, light settings): 9 to 46 s each on 4 vCPUs (AMD EPYC).", "PBEsol+U relaxation (24 atoms, 36 k-points, spin-polarised, 5 steps): 15 s on 16 vCPUs (AMD EPYC).", "PBEsol+U single point with band energies, 2 runs (24 atoms, 144 k-points, spin-polarised): 14 s (bands at 11 k-points) and 22 s (bands at 64 k-points) on 16 vCPUs (AMD EPYC).", "PBEsol+U DFPT permittivity and Born charges with their ground state (24 atoms, 36 k-points, further k-points of its own for the field's response, spin-polarised): 83 s on 16 vCPUs (AMD EPYC).", "phono3py and FourPhonon, phonon Boltzmann transport with three-phonon scattering and randomly sampled four-phonon processes, after a fit of force constants to given forces (12 atoms, 729 three-phonon q-points): 7.2 min on 16 vCPUs (AMD EPYC).", "Together these used 30 vCPU-hours."]}}